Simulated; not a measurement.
{"formula": "BeCdSn2P4", "space_group": "I-4", "property": "Seebeck coefficient against doping and temperature", "of": {"carriers": "electrons"}, "method": {"name": "Boltzmann equation at a constant relaxation time, on HSE06's bands with spin–orbit coupling, as our own script fitted them to its levels and r²SCAN's", "program": "The DFT code and BoltzTraP2 26.3.1"}, "notes": ["BoltzTraP2 interpolated the bands from 369 k-points that symmetry leaves distinct, and misses further points near the edges by about 2 meV.", "Each mass is that of one parabolic band with as many electrons and the same conductivity or Seebeck coefficient.", "The values without an axis are for grains of all orientations side by side.", "While one sign of carrier conducts, the coefficient depends on how the relaxation time changes with energy, and not on its length. The second set of values has scattering in proportion to the density of states, which in doped crystals missed measurements by more, nearly always falling short, and sometimes had the wrong sign.", "Doping only moves the Fermi level in the static crystal's bands, which is crude at 10²¹ per cm³. Phonon drag and polarons are left out, and whether the crystal can be so doped or so heated isn't calculated.", "The remaining notes are on the crystal's structure and ground state.", "The gap in r²SCAN is typically 20 to 30% too narrow, by our tests."], "caution": "Some of these results are doubtful; see the notes after them.", "values": {"net_doping_per_cm3": [1e+18, 1e+19, 1e+20, 1e+21], "seebeck_coefficient_microvolt_per_K": {"300 K": [-407, -218, -77, -52], "600 K": [-514, -320, -154, -96], "900 K": [-603, -407, -231, -131]}, "seebeck_coefficient_with_scattering_by_density_of_states_microvolt_per_K": {"300 K": [-348, -163, -32, 13], "600 K": [-440, -245, -74, 12], "900 K": [-501, -304, -121, -9]}, "seebeck_coefficient_by_axis_microvolt_per_K": {"a": {"300 K": [-409, -219, -79, -54], "600 K": [-519, -324, -160, -98], "900 K": [-610, -414, -238, -133]}, "c": {"300 K": [-402, -211, -67, -39], "600 K": [-495, -299, -126, -79], "900 K": [-568, -372, -193, -115]}}, "conductivity_over_relaxation_time_1e18_per_ohm_m_s": {"300 K": [0.11, 1.1, 9.2, 50], "600 K": [0.094, 0.93, 8.1, 49], "900 K": [0.076, 0.75, 6.9, 48]}, "conductivity_over_relaxation_time_by_axis_1e18_per_ohm_m_s": {"a": {"300 K": [0.13, 1.3, 11, 67], "600 K": [0.11, 1.1, 10, 66], "900 K": [0.095, 0.94, 8.7, 64]}, "c": {"300 K": [0.069, 0.67, 5.2, 14], "600 K": [0.054, 0.53, 4.2, 15], "900 K": [0.039, 0.38, 3.2, 16]}}, "undoped_seebeck_coefficient_microvolt_per_K": {"900 K": -142}, "undoped_seebeck_coefficient_with_scattering_by_density_of_states_microvolt_per_K": {"900 K": -407}, "undoped_seebeck_coefficient_by_axis_microvolt_per_K": {"a": {"900 K": -246}, "c": {"900 K": 206}}, "undoped_conductivity_over_relaxation_time_1e18_per_ohm_m_s": {"900 K": 0.00048}, "undoped_conductivity_over_relaxation_time_by_axis_1e18_per_ohm_m_s": {"a": {"900 K": 0.00056}, "c": {"900 K": 0.00033}}, "undoped_carriers_of_each_sign_per_cm3": {"900 K": 3700000000000000.0}, "fermi_level_above_the_conduction_band_bottom_eV": {"300 K": [-0.06, 0.01, 0.13, 0.37], "600 K": [-0.18, -0.05, 0.1, 0.34], "900 K": [-0.33, -0.15, 0.05, 0.31]}, "conductivity_mass_in_electron_masses": {"300 K": [0.26, 0.26, 0.31, 0.57], "600 K": [0.3, 0.3, 0.35, 0.57], "900 K": [0.37, 0.37, 0.41, 0.59]}, "seebeck_mass_in_electron_masses": {"300 K": [0.51, 0.52, 0.58, 1.8], "600 K": [0.59, 0.59, 0.68, 1.7], "900 K": [0.78, 0.79, 0.9, 1.7]}, "highest_power_factor_over_relaxation_time_1e10_W_per_m_K2_s": {"300 K": 14, "600 K": 46, "900 K": 82}, "doping_at_that_power_factor_per_cm3": {"300 K": 1e+21, "600 K": 1e+21, "900 K": 1e+21}, "seebeck_coefficient_at_that_power_factor_microvolt_per_K": {"300 K": -52, "600 K": -96, "900 K": -131}, "with_a_coefficient_of_at_least_100_microvolt_per_K": {"highest_power_factor_over_relaxation_time_1e10_W_per_m_K2_s": {"300 K": 6.1, "600 K": 38}, "doping_at_that_power_factor_per_cm3": {"300 K": 4e+19, "600 K": 7e+20}, "seebeck_coefficient_at_that_power_factor_microvolt_per_K": {"300 K": -127, "600 K": -100}}, "gap_of_these_bands_eV": 1.56}, "structure": {"cell": {"a": 5.638, "c": 11.347}, "sites": [["Be", "2a", 0, 0, 0], ["Cd", "2c", 0, 0.5, 0.25], ["Sn", "2b", 0, 0, 0.5], ["Sn", "2d", 0, 0.5, 0.75], ["P", "8g", 0.2232, 0.2279, 0.8858]], "relaxed_in": "r²SCAN", "starting_structure": "a calculated one from the Open Quantum Materials Database"}, "ground_state": {"method": "r²SCAN", "program": "dft", "energy_above_hull_meV_per_atom": 28, "magnetic_order": "none"}, "notes_on_the_results": {"notes": ["The bands are r²SCAN's, corrected by a fit to HSE06's own levels at 51 k-points. Near the edges the fit misses a point that is left out of it by about 4 meV, on average.", "The bands have a gap of 1.56 eV, against a gap of 1.14 eV in r²SCAN with spin–orbit coupling.", "Within 0.3 eV of their bottom, the conduction bands have minima at the zone-boundary point k = (0.5, 0.5, 0) (2 valleys) and at Γ (one valley). Here k is in the reciprocal axes of the conventional cell. Valleys with a barrier of under 15 meV between them count as one.", "The undoped values hang on the gap, and the coefficient above all on the assumption that electrons and holes have the same relaxation time. At 900 K they hold only for a perfect crystal, since a real one's defects can outnumber so few carriers. At 300 and 600 K the gap is too wide for the sums to give them.", "The highest power factor is sought among the dopings of 10¹⁷ to 10²¹ per cm³ that give the coefficient the carriers' own sign, and leave the Fermi level within 0.5 eV of the gap. At 300, 600 and 900 K it is still rising at one of those limits. At 300 and 600 K its coefficient is under 100 μV/K in size, so the carriers' own conduction of heat would leave a poor thermoelectric."], "on_the_method": {"known_error": "In our only tests with gaps over 1 eV in r²SCAN, on three oxides and TiCoSb, whose gaps reach 2.2 eV, it fell short of all 14 measured coefficients, typically by a third."}}, "run_times": {"this_property": ["r²SCAN+SOC single point with band energies, 6 runs (8 atoms, 4×4×4 k-mesh): from 9 s (bands at 12 k-points) to 37 s (bands at 163 k-points) on 16 vCPUs (AMD EPYC), summing to 2.1 min.", "r²SCAN+SOC single point with band energies (8 atoms, 4×4×4 k-mesh, bands at 8 k-points): 21 s on 4 vCPUs (AMD EPYC).", "Gaussian-process model of a hybrid's correction to the bands, 3 runs: 2 to 3 s each on 4 vCPUs (AMD EPYC), summing to 7 s.", "HSE06+SOC single point with band energies, 2 runs (8 atoms, 32 k-points, light settings): 3.0 min (bands at 19 k-points) and 3.1 min (bands at 24 k-points) on 16 vCPUs (AMD EPYC).", "BoltzTraP2, band interpolation and Boltzmann transport (8 atoms, 16 bands, 369 irreducible k-points): 21 s on 4 vCPUs (AMD EPYC).", "BoltzTraP2, band interpolation and search for valleys (8 atoms, 16 bands, 369 irreducible k-points): 18 s on 4 vCPUs (AMD EPYC).", "Together these used 2.3 vCPU-hours."]}}